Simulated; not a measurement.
{"series": "Selective deposition: each inhibitor on TiN(111), with a full layer of O in the places of the next N, and H on one O in three", "what_changes": "the inhibitor", "about": "These values are gathered from the members' own records, and the series may have further members that aren't given here. A pair of members is compared in the methods that have both. The methods disagree on it if two put it in opposite orders, each by more than any stated margin, and it's otherwise too close to tell if one is within that margin. Signs are counted likewise. A percentage is null where the mean size is within the margin. Agreement between methods doesn't show that they're right.", "quantities": [{"quantity": "the whole molecule's adsorption energy, in eV", "methods_and_checks": ["Plane-wave PAW DFT on slabs in the DFT code. Learned potentials proposed the structures, r²SCAN+rVV10 converged them, and any other method is a single point on those. Energies have no zero-point terms. The fastest of the searched reactions is taken for each member, by transition-state theory at 250 °C and 10 Pa, so its sort can change along the series. No rate can exceed the gas's collisions with a site. A star marks what is bound to the surface, and an amorphous face is one small patch, whose sites may not be typical. A product can fall back until its by-product leaves, or until a further step uses it up, which is assumed to take a second. An H atom that splits off an arriving molecule on a metal is assumed not to return. This method's transition states missed our check against measurements: r²SCAN+rVV10 put 18 of 19, mostly of small molecules on silicon and metals, lower against the gas than experiments do, and was off by 0.38 eV on average (76% of their mean size, or 3.7 decades in a rate at 250 °C), and rev-vdW-DF2 by 0.30 eV (59%). A second check judged r²SCAN+rVV10's mean errors by pass marks that we fixed beforehand. Its measurements are mostly of small molecules, and its desorptions mostly of weakly bound ones, near 200 K. The 55 free-energy barriers to desorption from metals were 22% off, mostly too high, which passes, but is no better than guessing one value for all (rev-vdW-DF2 was 30% off, mostly too low, and misses). Without Au and Ag r²SCAN+rVV10's error is 32%, which would miss. The 31 on bare oxides and graphite were 18% off, which passes (rev-vdW-DF2 was 29% off, and misses). The 20 prefactors of desorption were 1.5 decades off, mostly too high, which only just passes, but is no better than guessing one value for all. The 16 free-energy barriers to a first reaction on metals were 26% off, mostly too low, which misses (rev-vdW-DF2 was 26% off, mostly too low, and misses). The 14 free-energy barriers to a layer's decomposition on metals were 51% off, mostly too high, which misses, and is no better than guessing one value for all (rev-vdW-DF2 was 50% off, and misses). The worst was four times too high, in a perfect layer that left its fragments no free site, and 3 more layers gave no value. The 10 chances that a precursor reacts at a collision were 4.2 decades off, too high in 8, which misses, and is no better than guessing one value for all (rev-vdW-DF2 was 4.0 decades off, too high in 8, and misses). About half of those references are our estimates from the dose that saturates a face, whereas the calculation is for its best site. The 12 chances that H₂ or CH₄ reacts at a collision with a metal were 1.6 decades off, too high in 12, which passes (rev-vdW-DF2 was 1.0 decades off, too high in 10, and passes). The 43 full layers' densities were 27% off, which misses. On metals the outcome was right for 42 of 43 molecules that react on heating, and 18 of 27 that leave whole, which misses. Another 5 of its slowest cases hadn't ended. No rate was checked for a precursor of Mo, Ru or Hf, on a native oxide, or for any precursor on a layer. These are calculated steps on ideal slabs, and no forecast of whether or where a film grows, even where the methods agree. A rule that we built on such steps called 22 of 50 published cases of selective deposition rightly (44%), where always saying “no selectivity” gets 25. Our oxidised TiN ends in a closed, ordered layer, in which each O is bonded to three Ti, with no terminal OH or open Ti. In r²SCAN+rVV10 at 250 °C, eight inhibitors reacted 3 to 26 decades more slowly on it than on our amorphous TiO₂, so a real, disordered oxide on TiN may be far more reactive."], "members": [{"member": "AcOH [acetic acid]", "r²SCAN+rVV10": -0.96, "rev-vdW-DF2": -0.89, "optB88-vdW": -0.97}, {"member": "BuPO₃H₂ [butylphosphonic acid]", "r²SCAN+rVV10": -1.62, "rev-vdW-DF2": -1.5, "optB88-vdW": -1.61}, {"member": "BuSH [butanethiol]", "r²SCAN+rVV10": -0.87, "rev-vdW-DF2": -0.79, "optB88-vdW": -0.96}, {"member": "EtOH [ethanol]", "r²SCAN+rVV10": -0.79, "rev-vdW-DF2": -0.74, "optB88-vdW": -0.83}, {"member": "Si(nPr)(OMe)₃ [trimethoxy(propyl)silane]", "note": "One of the face's protons moved to, or well towards, another atom under the bound molecule. The binding includes that, and no barrier to it was searched for.", "r²SCAN+rVV10": -1.26, "rev-vdW-DF2": -1.17, "optB88-vdW": -1.44}, {"member": "SiMe₂(NMe₂)₂ [bis(dimethylamino)dimethylsilane]", "r²SCAN+rVV10": -1.2, "rev-vdW-DF2": -1.08, "optB88-vdW": -1.32}, {"member": "SiMe₃(NMe₂) [(dimethylamino)trimethylsilane]", "r²SCAN+rVV10": -1.21, "rev-vdW-DF2": -1.12, "optB88-vdW": -1.33}, {"member": "aniline", "r²SCAN+rVV10": -0.91, "rev-vdW-DF2": -0.86, "optB88-vdW": -1.03}, {"member": "butanal", "r²SCAN+rVV10": -0.79, "rev-vdW-DF2": -0.7, "optB88-vdW": -0.85}, {"member": "hexyne [3-hexyne]", "r²SCAN+rVV10": -0.87, "rev-vdW-DF2": -0.79, "optB88-vdW": -0.98}]}, {"quantity": "the energy of the fastest reaction's top, from the reactants, in eV", "methods_and_checks": ["Plane-wave PAW DFT on slabs in the DFT code. Learned potentials proposed the structures, r²SCAN+rVV10 converged them, and any other method is a single point on those. Energies have no zero-point terms. The fastest of the searched reactions is taken for each member, by transition-state theory at 250 °C and 10 Pa, so its sort can change along the series. No rate can exceed the gas's collisions with a site. A star marks what is bound to the surface, and an amorphous face is one small patch, whose sites may not be typical. A product can fall back until its by-product leaves, or until a further step uses it up, which is assumed to take a second. An H atom that splits off an arriving molecule on a metal is assumed not to return. This method's transition states missed our check against measurements: r²SCAN+rVV10 put 18 of 19, mostly of small molecules on silicon and metals, lower against the gas than experiments do, and was off by 0.38 eV on average (76% of their mean size, or 3.7 decades in a rate at 250 °C), and rev-vdW-DF2 by 0.30 eV (59%). A second check judged r²SCAN+rVV10's mean errors by pass marks that we fixed beforehand. Its measurements are mostly of small molecules, and its desorptions mostly of weakly bound ones, near 200 K. The 55 free-energy barriers to desorption from metals were 22% off, mostly too high, which passes, but is no better than guessing one value for all (rev-vdW-DF2 was 30% off, mostly too low, and misses). Without Au and Ag r²SCAN+rVV10's error is 32%, which would miss. The 31 on bare oxides and graphite were 18% off, which passes (rev-vdW-DF2 was 29% off, and misses). The 20 prefactors of desorption were 1.5 decades off, mostly too high, which only just passes, but is no better than guessing one value for all. The 16 free-energy barriers to a first reaction on metals were 26% off, mostly too low, which misses (rev-vdW-DF2 was 26% off, mostly too low, and misses). The 14 free-energy barriers to a layer's decomposition on metals were 51% off, mostly too high, which misses, and is no better than guessing one value for all (rev-vdW-DF2 was 50% off, and misses). The worst was four times too high, in a perfect layer that left its fragments no free site, and 3 more layers gave no value. The 10 chances that a precursor reacts at a collision were 4.2 decades off, too high in 8, which misses, and is no better than guessing one value for all (rev-vdW-DF2 was 4.0 decades off, too high in 8, and misses). About half of those references are our estimates from the dose that saturates a face, whereas the calculation is for its best site. The 12 chances that H₂ or CH₄ reacts at a collision with a metal were 1.6 decades off, too high in 12, which passes (rev-vdW-DF2 was 1.0 decades off, too high in 10, and passes). The 43 full layers' densities were 27% off, which misses. On metals the outcome was right for 42 of 43 molecules that react on heating, and 18 of 27 that leave whole, which misses. Another 5 of its slowest cases hadn't ended. No rate was checked for a precursor of Mo, Ru or Hf, on a native oxide, or for any precursor on a layer. These are calculated steps on ideal slabs, and no forecast of whether or where a film grows, even where the methods agree. A rule that we built on such steps called 22 of 50 published cases of selective deposition rightly (44%), where always saying “no selectivity” gets 25. Our oxidised TiN ends in a closed, ordered layer, in which each O is bonded to three Ti, with no terminal OH or open Ti. In r²SCAN+rVV10 at 250 °C, eight inhibitors reacted 3 to 26 decades more slowly on it than on our amorphous TiO₂, so a real, disordered oxide on TiN may be far more reactive."], "members": [{"member": "AcOH [acetic acid]", "note": "OH* + AcOH → OAc* + H₂O. Another proposed path, which might be lower, came to nothing in DFT. Its saddle is very loose, or another motion's.", "r²SCAN+rVV10": 1.58, "rev-vdW-DF2": 1.68, "optB88-vdW": 1.57}, {"member": "BuPO₃H₂ [butylphosphonic acid]", "note": "OH* + BuPO₃H₂ → O₂P(OH)Bu* + H₂O. Its top is no saddle, but a structure on the way that stands in for one, so it's rough.", "r²SCAN+rVV10": 0.79, "rev-vdW-DF2": 0.96, "optB88-vdW": 0.77}, {"member": "BuSH [butanethiol]", "note": "OH* + BuSH → SBu* + H₂O.", "r²SCAN+rVV10": 2.08, "rev-vdW-DF2": 2.1, "optB88-vdW": 1.97}, {"member": "EtOH [ethanol]", "note": "OH* + EtOH → OEt* + H₂O.", "r²SCAN+rVV10": 1.53, "rev-vdW-DF2": 1.61, "optB88-vdW": 1.53}, {"member": "Si(nPr)(OMe)₃ [trimethoxy(propyl)silane]", "note": "O–H* + Si(nPr)(OMe)₃ → O–Si(nPr)(OMe)₂* + MeOH. One of the face's protons moved to, or well towards, another atom under the bound molecule. The binding includes that, and no barrier to it was searched for.", "r²SCAN+rVV10": -0.33, "rev-vdW-DF2": -0.19, "optB88-vdW": -0.42}, {"member": "SiMe₂(NMe₂)₂ [bis(dimethylamino)dimethylsilane]", "note": "SiMe₂(NMe₂)₂ → SiC₆H₁₈N₂(H)*, with what it took from the face in brackets. A path with no barrier was found."}, {"member": "SiMe₃(NMe₂) [(dimethylamino)trimethylsilane]", "note": "O–H* + SiMe₃(NMe₂) → O–SiMe₃* + HNMe₂. One of its bonds parts where no saddle was located, so its saddle is that of another stage.", "r²SCAN+rVV10": 0.22, "rev-vdW-DF2": 0.33, "optB88-vdW": 0.11}, {"member": "aniline", "note": "OH* + aniline → NHPh* + H₂O.", "r²SCAN+rVV10": 2.43, "rev-vdW-DF2": 2.48, "optB88-vdW": 2.36}, {"member": "butanal", "note": "O–H* + butanal → O–(butanal·H)*.", "r²SCAN+rVV10": -0.39, "rev-vdW-DF2": -0.32, "optB88-vdW": -0.44}, {"member": "hexyne [3-hexyne]", "note": "O–H* + hexyne → O–(hexyne·H)*. Its saddle is that of one stage of the reaction, and wasn't joined to the reactants and the product, so a higher one may lie on the way. ", "r²SCAN+rVV10": 0.07, "rev-vdW-DF2": 0.12, "optB88-vdW": -0.07}]}, {"quantity": "the fastest reaction's barrier from the bound molecule, in eV"}, {"quantity": "the fastest reaction's effective free-energy barrier G at 250 °C and 10 Pa, in eV, such that its rate for a site is (kT/h) exp(−G/kT)"}]}